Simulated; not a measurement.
{"formula": "Cd2Fe(PO4)2", "space_group": "P-1", "property": "relaxed structure and formation energy", "method": {"name": "r²SCAN+U (U = 2.5 eV on Fe)", "program": "dft", "known_error": "On oxides and halides with a U in our tests, it missed measured formation enthalpies by 0.03 eV per atom and volumes by 1% on average. Its competing phases and elements may have used any of our builds. Put on one zero, their energies agreed within 0.13 meV per atom in nine of ten, but about one magnetic run in fifty ended in another state."}, "notes": ["A learned potential took the relaxation's first steps, and DFT finished it. No distortion of lower symmetry was looked for, except any that an order of spins or orbitals brings, so the crystal may be unstable against one.", "The hull is built from a list of measured and predicted phases of these elements, in the same method. Most of those were relaxed by a learned potential and then loosely by DFT, which in a few left the potential's cell as it was.", "The energies of the metals with a U, and of O₂, F₂ and Cl₂, each have a shift that is fitted to measured formation enthalpies.", "A label such as O1 counts that element's sites, in the structure's order.", "The formation energy is relative to hcp Cd, Fe's fitted energy, black P (measured enthalpies usually start from red P or else from white P, which lies higher) and O₂'s fitted energy.", "Our list of phases has no other structure of this formula, so none was compared.", "Its gap is called direct or indirect in the zone of the magnetic cell, which is twice as large as the crystal's primitive cell and folds its bands.", "In our tests on oxides, the gap in r²SCAN with a U missed measured ones by 0.5 eV on average, and was about as often too wide as too narrow.", "r²SCAN+U can choose the wrong magnetic order, or give one to a crystal that really has none."], "caution": "Some of these results are doubtful; see the notes after them.", "structure": {"cell": {"a": 4.952, "b": 5.623, "c": 6.769, "alpha": 74.66, "beta": 86.59, "gamma": 68.94}, "sites": [["Cd", "2i", 0.2937, 0.2774, 0.3085], ["Fe", "1a", 0, 0, 0], ["P", "2i", 0.3676, 0.3302, 0.7834], ["O", "2i", 0.1878, 0.6147, 0.6752], ["O", "2i", 0.2328, 0.2298, 0.9867], ["O", "2i", 0.3263, 0.6787, 0.1645], ["O", "2i", 0.3901, 0.1427, 0.6475]], "relaxed_in": "r²SCAN+U (U = 2.5 eV on Fe)", "before_relaxation": {"source": "a calculated one from the Open Quantum Materials Database", "space_group": "P-1", "cell": {"a": 4.846, "b": 5.613, "c": 6.723, "alpha": 74.68, "beta": 85.19, "gamma": 69.51}, "sites": [["Cd", "2i", 0.2929, 0.2789, 0.315], ["Fe", "1a", 0, 0, 0], ["P", "2i", 0.3709, 0.3274, 0.7846], ["O", "2i", 0.2022, 0.6127, 0.6721], ["O", "2i", 0.232, 0.2347, 0.9948], ["O", "2i", 0.3116, 0.6876, 0.1722], ["O", "2i", 0.375, 0.135, 0.6541]]}}, "values": {"formation_energy_eV_per_atom": -2.126, "energy_above_hull_meV_per_atom": 17, "band_gap_eV": 2.53, "gap_is_direct": false, "least_direct_gap_eV": 2.54, "density_g_per_cm3": 4.61, "volume_Å3_per_atom": 13.04, "magnetic_order": "antiferromagnetic", "kind_of_order_is_decided_in_this_method": true, "net_moment_μB_per_formula_unit": 0.0, "dimensions_of_bonding": 3, "is_polar": false, "nearest_neighbours_Å": {"P–O": 1.52, "Fe–O": 2.0, "Cd–O": 2.24}, "neighbours": {"Cd": "6 O (5 at 2.24 to 2.31 and 1 at 2.86 Å) [1 more O at 3.31 Å]", "Fe": "4 O (2 at 2.00 and 2 at 2.04 Å) [FeO₄ square]", "P": "4 O at 1.52 to 1.56 Å", "O1": "1 P at 1.52 Å and 2 Cd at 2.24 and 2.86 Å", "O2 and O3": "1 P at 1.55 to 1.56 Å, 1 Fe at 2.00 to 2.04 Å and 1 Cd at 2.27 to 2.31 Å", "O4": "1 P at 1.54 Å and 2 Cd at 2.24 and 2.27 Å"}, "shortest_distances_of_other_pairs_Å": {"Cd–P": 3.14, "Cd–Cd": 3.52, "Cd–Fe": 3.55}, "lowest_mixture_of_other_formulas": [{"formula": "Cd3(PO4)2", "space_group": "P2_1/c", "share_of_atoms": 0.667, "formation_energy_eV_per_atom": -2.136, "structure_is_from": "the Materials Project"}, {"formula": "Fe3(PO4)2", "space_group": "P2_1/c", "share_of_atoms": 0.333, "formation_energy_eV_per_atom": -2.156, "structure_is_from": "the Materials Project"}], "energy_above_that_mixture_meV_per_atom": 17}, "notes_on_the_results": {"notes": ["The lowest orders that were compared lie within 1 meV per magnetic atom of each other, so in this method the crystal would order only below about 10 K, if at all, unless other pairs of spins couple more strongly.", "Through its 6 O, Cd shares edges with 1 Cd and 1 P, and corners with 2 Cd (Cd–O–Cd 152°), 2 Fe and 4 P. Through its 4 O, Fe shares corners with 4 Cd and 4 P. Through its 4 O, P shares an edge with 1 Cd, and corners with 4 Cd and 2 Fe.", "Occupations of the d shells' natural orbitals, out of 1 for each spin, with U = 2.5 eV on Fe: Fe, majority 1.00 × 3, 0.99, 0.98 and minority 0.94, 0.15, 0.05, 0.03, 0.02.", "The electrons with a U may settle in several states, and this is the lowest that a search found in this cell."]}, "run_times": {"relaxation_and_ground_state": ["The learned potential PET-OMat, first guess at the structure, which DFT may not use (13 atoms): 11 s on 4 vCPUs (Intel Xeon).", "r²SCAN+U single point, 8 runs (13 atoms): from 8 s (48 k-points, light settings) to 66 s (60 k-points, spin-polarised) on 4 vCPUs (Intel Xeon), summing to 3.1 min.", "r²SCAN+U single point, 12 runs (spin-polarised): from 7 s (26 atoms, 24 k-points, light settings) to 36 s (13 atoms, 240 k-points) on 16 vCPUs (Intel Xeon), summing to 3.4 min.", "r²SCAN+U search for the lowest filling of the orbitals, 2 runs (spin-polarised, light settings): 47 s (26 atoms, 12 k-points) and 2.7 min (13 atoms, 18 k-points) on 4 vCPUs (Intel Xeon).", "r²SCAN+U relaxation (13 atoms, 60 k-points, spin-polarised, 6 steps): 35 s on 16 vCPUs (Intel Xeon).", "r²SCAN+U single point with band energies, 2 runs (26 atoms, 120 k-points, spin-polarised): 50 s (bands at 30 k-points) and 74 s (bands at 144 k-points) on 16 vCPUs (Intel Xeon).", "Together these used 2.1 vCPU-hours."]}}